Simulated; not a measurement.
{"material": "amorphous Ge₃₂S₃₈Te₃₀", "nominal_atomic_percent": {"Ge": 32.0, "S": 38.0, "Te": 30.0}, "how_its_cells_were_made": "A learned potential (a NEP) cooled 6 melts of about 100 atoms (starting temperature 1200 K) at 0.7 K/ps, under 0.3 GPa, and another, PET-MAD, annealed them. VASP, in r²SCAN+rVV10 without spin, then relaxed each glass's atoms and volume at 0 K. The melts were cooled under a load, which was chosen to bring six trial glasses near their measured densities. So fast a quench leaves more disorder than a real glass has, and the composition may really crystallise or unmix.", "cell": "Number 6 of 6. One cell's values scatter about the glass's.", "atoms_in_the_cell": {"Ge": 32, "S": 38, "Te": 30}, "structure": {"method": "A learned potential's quench, last relaxed in r²SCAN+rVV10 by our DFT code.", "cubic_cell_side_angstrom": 14.449, "positions_angstrom": {"Ge": [[9.99, 13.6, 8.91], [8.2, 11.82, 3.3], [10.99, 5.05, 6.57], [6.29, 9.04, 8.85], [7.32, 10.52, 12.27], [11.7, 13.65, 11.92], [9.78, 7.14, 10.0], [5.9, 4.67, 13.24], [14.19, 11.2, 4.47], [1.36, 13.31, 11.1], [4.31, 7.43, 11.96], [11.08, 10.14, 11.34], [7.53, 1.64, 13.9], [9.39, 6.95, 6.69], [11.1, 9.16, 13.66], [3.95, 11.21, 12.26], [8.17, 7.13, 13.19], [0.1, 0.45, 4.98], [3.64, 5.52, 3.6], [4.38, 2.32, 3.47], [5.7, 10.78, 5.94], [1.97, 2.66, 2.71], [2.3, 13.49, 7.74], [13.51, 4.14, 13.37], [12.48, 8.53, 8.22], [3.62, 3.53, 6.78], [10.96, 2.32, 13.33], [5.99, 13.31, 0.71], [4.84, 4.33, 9.94], [11.43, 10.98, 2.42], [2.58, 1.83, 9.58], [11.47, 13.46, 4.83]], "S": [[2.01, 4.86, 2.21], [10.05, 12.12, 11.62], [11.72, 0.35, 10.06], [3.9, 0.29, 8.68], [5.48, 2.65, 13.99], [6.13, 11.05, 3.71], [6.7, 4.69, 11.13], [13.11, 9.7, 3.18], [3.82, 2.77, 11.14], [1.84, 3.37, 8.13], [8.19, 6.5, 8.59], [2.98, 5.42, 5.77], [4.04, 1.68, 5.63], [9.83, 6.21, 12.01], [5.55, 3.68, 7.93], [8.99, 8.76, 0.0], [7.43, 5.6, 0.13], [5.45, 4.28, 3.35], [12.3, 0.99, 5.3], [12.68, 11.94, 5.97], [11.82, 6.62, 9.26], [0.44, 0.11, 7.26], [3.0, 13.22, 12.64], [7.03, 14.09, 13.14], [8.92, 2.77, 12.52], [11.7, 13.17, 2.64], [1.78, 11.97, 9.34], [0.83, 0.97, 10.65], [4.04, 5.88, 13.52], [1.16, 3.42, 13.68], [11.08, 0.17, 13.86], [11.37, 11.16, 0.21], [9.63, 10.07, 3.36], [0.71, 2.61, 4.53], [8.18, 12.58, 1.25], [12.5, 2.87, 11.82], [9.41, 9.32, 10.1], [6.6, 8.11, 11.82]], "Te": [[13.99, 6.5, 12.37], [7.57, 6.94, 4.88], [4.75, 8.51, 6.69], [3.54, 6.54, 9.68], [13.92, 12.47, 12.69], [0.22, 7.5, 7.17], [11.78, 3.87, 0.81], [4.32, 7.89, 2.9], [2.36, 9.15, 12.24], [1.58, 10.0, 5.96], [3.44, 12.38, 5.65], [13.23, 7.91, 0.09], [8.39, 2.09, 1.87], [9.61, 6.16, 3.18], [7.79, 0.56, 9.56], [13.27, 10.29, 9.97], [10.75, 9.14, 6.44], [10.43, 3.8, 4.35], [0.99, 1.44, 0.59], [9.25, 1.58, 7.52], [7.7, 10.96, 7.49], [6.51, 0.78, 3.32], [1.69, 8.45, 2.06], [0.98, 13.03, 3.04], [5.46, 10.69, 14.29], [8.92, 13.49, 5.22], [11.06, 3.42, 8.59], [1.86, 10.94, 1.05], [13.3, 5.66, 5.55], [5.57, 11.47, 10.27]]}}, "density": {"method": "The volume that VASP's r²SCAN+rVV10 gave after the learned potential's quench.", "known_error": "It was about 4% under the measured density in 32 chalcogenide glasses and films.", "g_per_cm3": 4.06}, "thermal_conductivity": {"method": "Calculated by the harmonic theory of Allen and Feldman, in r²SCAN+rVV10 without spin, by our plane-wave PAW DFT code. That relaxed the cell's atoms again at its volume, to 0.003 eV/Å, and found its force constants by perturbation theory, at 300 eV and Γ. They were interpolated to 4×4×4 wavevectors, with the long-ranged forces of the Born charges. A mode's diffusivity sums its couplings to the others by the heat flux, and we gave that sum's delta function a Gaussian's standard deviation of 0.47 meV, which is four spacings of the lower half of the modes. The modes have Bose–Einstein statistics, and the structure is frozen at every temperature. Anharmonicity, the long free paths of sound waves, any electrons' heat and a film's interfaces are left out.", "known_error": "It usually reads low, and it failed its check on changes. For about 35 chalcogenide glasses and films at room temperature, it gave a median of about 0.75 of the measured value, and 0.6 to 1.15 for eight in ten. Most bulk selenides read about 0.7, as did Ge₂Sb₂Te₅, the best-measured film, while one laboratory's films and two Te-rich glasses mostly read high. It followed the changes among bulk Ge–Ga–Se glasses, but among like tellurides it did worse than assuming none. Other temperatures are unchecked, and many such glasses soften or crystallise below 600 K.", "at_300_k_w_per_m_k": 0.146, "along_x_y_and_z_at_300_k_w_per_m_k": [0.14, 0.156, 0.141], "by_temperature_w_per_m_k": {"100 K": 0.126, "150 K": 0.136, "200 K": 0.141, "250 K": 0.144, "300 K": 0.146, "400 K": 0.147, "500 K": 0.148, "600 K": 0.149}}, "dielectric_response": {"method": "Perturbation theory in r²SCAN+rVV10 by our DFT code, on one shifted k-point, with the ions' part from the harmonic modes at Γ. One soft mode can dominate that part in a cell.", "known_error": "These weren't checked against measurements, and defect levels in a quenched cell's gap can inflate them. In 99 chalcogenide cells the electronic constant was a median 6% above that of a method in VASP, and the static one 9%.", "electronic_dielectric_constant": 8.5, "static_dielectric_constant": 13.6, "mean_born_charges_e": {"Ge": 2.47, "S": -1.74, "Te": -0.43}}, "run_times": ["r²SCAN+rVV10 relaxation, perturbation theory with a field and Allen–Feldman sums in our DFT code (100 atoms): 787 s on 16 vCPUs (AMD EPYC)."]}